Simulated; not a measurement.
{"formula": "Mn3TiP6Te2O24", "space_group": "R3", "property": "Bader charges", "method": {"name": "r²SCAN+U (U = 1.7 eV on Mn and 1.4 eV on Ti), with Bader's analysis of the density", "program": "our DFT code", "known_error": "In our tests on over 100 crystals, our DFT code's and VASP's mean charges of an element differed by 0.01 e in the median, and by about 0.3 e at most, in perchlorates, where our DFT code's match a calculation with all the electrons."}, "notes": ["Sites are numbered by element in the order of the structure's list, and are given only where an element's atoms differ by 0.05 e or more.", "A Bader charge is not an oxidation state: in a salt it's usually smaller, and in an alloy it also counts how the atoms share the space.", "Our own script averages the atoms' charges, and gives any maximum of the density on a bond between two like atoms of a non-metal or metalloid to those atoms.", "The values leave out spin–orbit coupling.", "The remaining notes are on the crystal's structure and ground state.", "In our tests on oxides of divalent Mn or Ni, the gap in r²SCAN with a U was mostly too narrow, by up to 1.8 eV.", "With spin–orbit coupling a gap in r²SCAN+U is usually too narrow, so it needn't be nearer the real one than the gap without.", "r²SCAN+U can choose the wrong magnetic order, or give one to a crystal that really has none."], "caution": "The crystal's structure or ground state is in some doubt; see the notes after the results.", "values": {"mean_charges_e": {"Mn": 1.62, "Ti": 2.51, "P": 3.87, "Te": 2.51, "O": -1.48}, "charges_of_unlike_sites_e": {"Mn1": 1.59, "Mn2": 1.66, "Mn3": 1.61, "O1": -1.41, "O2": -1.55, "O3": -1.51, "O4": -1.48, "O5": -1.55, "O6": -1.54, "O7": -1.46, "O8": -1.38}, "mean_basin_volumes_Å3": {"Mn": 10.7, "Ti": 6.8, "P": 2.9, "Te": 18.4, "O": 16.0}}, "structure": {"cell": {"a": 8.795, "c": 21.819}, "sites": [["Mn", "3a", 0, 0, 0], ["Mn", "3a", 0, 0, 0.1808], ["Mn", "3a", 0, 0, 0.4913], ["Ti", "3a", 0, 0, 0.6821], ["P", "9b", 0.0264, 0.6681, 0.7417], ["P", "9b", 0.0396, 0.3716, 0.2451], ["Te", "3a", 0, 0, 0.3471], ["Te", "3a", 0, 0, 0.8566], ["O", "9b", 0.0089, 0.8393, 0.4091], ["O", "9b", 0.0266, 0.7935, 0.0169], ["O", "9b", 0.0126, 0.1894, 0.2552], ["O", "9b", 0.0218, 0.1958, 0.6322], ["O", "9b", 0.1194, 0.676, 0.8003], ["O", "9b", 0.1085, 0.4511, 0.1837], ["O", "9b", 0.1633, 0.6697, 0.4047], ["O", "9b", 0.1743, 0.4919, 0.5795]], "relaxed_in": "r²SCAN+U (U = 1.7 eV on Mn and 1.4 eV on Ti)", "starting_structure": "a calculated one from the Materials Project"}, "ground_state": {"method": "r²SCAN+U", "program": "our DFT code", "energy_above_hull_meV_per_atom": 103, "magnetic_order": "ferrimagnetic", "kind_of_order_is_decided_in_this_method": false}, "notes_on_the_results": {"notes": ["The basins leave out 2% of the cell, where the density is under 0.001 electrons per bohr³.", "The remaining notes are on the crystal's structure and ground state.", "The magnetic order is undecided, since the lowest states are too close to rank with confidence.", "The gap depends on the order: in r²SCAN+U and on the same k-points, another state, with opposed spins and no net moment, has a gap that is 0.09 eV narrower.", "The ground state's band edges weren't searched for again with spin–orbit coupling, so its gap with that may be too wide."]}, "run_times": {"this_property": ["Our DFT code, r²SCAN+U single point with Bader charges (36 atoms, 128 k-points, spin-polarised): 2.7 min on 16 vCPUs (Intel Xeon)."]}}